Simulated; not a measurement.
{"material": "amorphous Ti₀.₈Sr₀.₂O₁.₈ on 4H-SiC", "family": "amorphous insulators on GaN and silicon carbide", "design": {"channel": "4H-SiC", "host": "Ti", "guest": "Sr", "share": 0.2, "nitrogen": 0}, "what": "one cell of amorphous Ti₀.₈Sr₀.₂O₁.₈", "formula": "Sr7Ti28O63", "method": "Quenched from the melt with the learned potential PET-MAD, which also gave the vibrations, and relaxed with its cell in r²SCAN (our DFT code). The gap with vibrations is from one snapshot, so its difference from the gap at rest is noisy. A gap is at Γ. It passes over one filled level for every 20 anions, and up to as many empty ones that are spread over fewer than ten atoms. The number of empty levels that are passed over is 1 in r²SCAN, 2 in HSE06, and in dielectric-dependent PBE0 2 at rest and 3 in the snapshot. So those four gaps may not all end on the same level. With 1 empty level passed over in each, and the same filled ones, the gaps would be 3.53, 4.74, 5.37 and 5.04 eV. Our DFT code is version 0.2.0, and VASP is version 6.6.1, in our patched build r10. PET-MAD gives forces in two ways, as the gradient of its energy and by a quicker direct prediction, which needn't agree with it. This cell was quenched with the gradient, and the glasses in the method's own check against measurements with the direct forces. The optical permittivity is from r²SCAN in VASP.", "check_against_measurements": {"summary": "Barriers for holes were compared with 18 photoemission values from three groups, mostly of simple oxides on GaN. A change of insulator within one group's values was 0.63 eV off, against 1.03 eV for predicting no change, but among the metal oxides alone it was hardly better than predicting no change. Barriers for electrons failed the same check (1.6 eV off, no better than no change), and oxynitrides, the interface's own dipole and the other properties are unchecked.", "properties": {"barrier for holes": {"bar": "missed, with an error in a change of 0.63 eV, where 0.5 was allowed and predicting no change gives 1.03", "least_change_taken_as_resolved": "0.65 eV"}}, "failed": {"barrier for electrons": "an error in a change of 1.63 eV, against a bar of 0.50 and 1.60 for predicting no change"}}, "known_limit": "Against 12 measured cases on GaN and SiC, ten of this method's conduction edges were within about 0.8 eV, as often high as low. MgO's was about 3 eV too low, and that of an oxide of Al and Ti 1.5 eV too high. So a change in the barrier for electrons between insulators was no better than predicting none.", "caveats": ["By our own rule, a cell is partly crystallised if its cations' strongest Bragg peak is over half a perfect crystal's. Glassy ones have 0.15 to 0.4 of it, and some lie between.", "The hybrid's gaps of these glasses can miss those of real films by about 2 eV either way. Silica's is 9.9 eV against a measured 8.9 (Afanas'ev and Stesmans, 2000), and MgO's barriers on GaN are 2.3 eV for holes and 0.1 for electrons, against a measured 1.2 and 2.8 (Supardan and colleagues, 2019)."], "quench_ps": 13.8, "partly_crystallised": false, "density_g_cm3": 3.579, "optical_permittivity_zz": 4.251, "gap_ev": {"r2scan": 3.528, "hse06": 4.779, "dielectric_dependent_pbe0": 5.405, "dielectric_dependent_pbe0_with_vibrations": 5.173}, "cations": {"Sr": {"anions_around": 6.857, "median_bond_angstrom": 2.604}, "Ti": {"anions_around": 5.214, "median_bond_angstrom": 1.91}}, "largest_force_left_ev_angstrom": 0.034, "structure_from_learned_potential": {"lattice_angstrom": [[11.139, 0.0, 0.0], [0.0, 11.139, 0.0], [0.0, 0.0, 11.139]], "sites_fractional": [["O", 0.6129, 0.176, 0.1305], ["Ti", 0.1195, 0.4308, 0.5998], ["Ti", 0.96, 0.1345, 0.9579], ["Ti", 0.8778, 0.2757, 0.2394], ["O", 0.5344, 0.4703, 0.153], ["O", 0.9218, 0.696, 0.0873], ["O", 0.2319, 0.5503, 0.5984], ["Ti", 0.9809, 0.0529, 0.6585], ["Sr", 0.1354, 0.7395, 0.5082], ["Ti", 0.0185, 0.8226, 0.7943], ["O", 0.7822, 0.8925, 0.3597], ["O", 0.4523, 0.489, 0.672], ["Ti", 0.7189, 0.9348, 0.5096], ["Ti", 0.4273, 0.5093, 0.4961], ["O", 0.329, 0.842, 0.5629], ["O", 0.1063, 0.8452, 0.9459], ["O", 0.5796, 0.0207, 0.8887], ["O", 0.3628, 0.924, 0.9169], ["Ti", 0.2434, 0.2723, 0.3525], ["O", 0.9437, 0.9526, 0.1823], ["Ti", 0.718, 0.23, 0.0336], ["Sr", 0.3193, 0.5402, 0.2035], ["O", 0.7769, 0.3794, 0.1347], ["O", 0.7055, 0.5739, 0.7365], ["O", 0.5321, 0.7463, 0.2895], ["Ti", 0.9952, 0.8406, 0.0807], ["O", 0.3248, 0.1721, 0.4522], ["O", 0.0009, 0.3743, 0.2208], ["O", 0.3649, 0.7346, 0.0845], ["Ti", 0.0255, 0.492, 0.3576], ["O", 0.7794, 0.1235, 0.9091], ["O", 0.0447, 0.4405, 0.7454], ["Ti", 0.7858, 0.7183, 0.967], ["O", 0.7861, 0.7652, 0.55], ["O", 0.9197, 0.1413, 0.339], ["O", 0.3295, 0.902, 0.3339], ["Ti", 0.9068, 0.5131, 0.1125], ["O", 0.391, 0.6989, 0.7905], ["O", 0.8727, 0.1762, 0.1038], ["O", 0.3614, 0.3983, 0.3915], ["O", 0.7338, 0.9371, 0.7012], ["Ti", 0.2621, 0.8544, 0.0283], ["O", 0.0464, 0.494, 0.0266], ["O", 0.2485, 0.4995, 0.8692], ["O", 0.7876, 0.3132, 0.3806], ["Sr", 0.7156, 0.6536, 0.3715], ["O", 0.8487, 0.8819, 0.9783], ["O", 0.5425, 0.9251, 0.1137], ["Sr", 0.406, 0.3229, 0.8453], ["O", 0.1298, 0.0938, 0.6302], ["O", 0.2095, 0.2924, 0.9623], ["Ti", 0.6287, 0.4926, 0.0286], ["O", 0.3776, 0.6504, 0.4302], ["O", 0.1851, 0.1297, 0.2605], ["O", 0.574, 0.7325, 0.6607], ["O", 0.1462, 0.8319, 0.1632], ["O", 0.3947, 0.1722, 0.0151], ["O", 0.5751, 0.4969, 0.4466], ["Ti", 0.2778, 0.1687, 0.6127], ["O", 0.0992, 0.1023, 0.0289], ["O", 0.3901, 0.1313, 0.7136], ["O", 0.8892, 0.0157, 0.5168], ["O", 0.648, 0.3454, 0.934], ["O", 0.1359, 0.7142, 0.7527], ["Ti", 0.8235, 0.1816, 0.4847], ["Ti", 0.2625, 0.6128, 0.7554], ["Ti", 0.4648, 0.0234, 0.0073], ["Ti", 0.9269, 0.9732, 0.343], ["O", 0.9993, 0.5265, 0.5167], ["Sr", 0.8251, 0.3909, 0.7738], ["Ti", 0.2424, 0.182, 0.0886], ["O", 0.6828, 0.1065, 0.4921], ["Ti", 0.7347, 0.9656, 0.8631], ["O", 0.0782, 0.9175, 0.3785], ["Ti", 0.1081, 0.405, 0.9053], ["O", 0.6715, 0.7932, 0.8715], ["Sr", 0.5668, 0.3146, 0.3086], ["O", 0.8851, 0.7255, 0.8067], ["O", 0.1179, 0.3484, 0.434], ["Ti", 0.2008, 0.9617, 0.2675], ["O", 0.0167, 0.8817, 0.6464], ["O", 0.891, 0.5623, 0.2718], ["O", 0.2806, 0.3135, 0.1917], ["O", 0.2378, 0.3194, 0.6561], ["O", 0.965, 0.0149, 0.8216], ["O", 0.1392, 0.5879, 0.3204], ["Ti", 0.4221, 0.8145, 0.4399], ["O", 0.661, 0.6776, 0.0828], ["O", 0.8908, 0.2108, 0.6326], ["O", 0.803, 0.5418, 0.9752], ["Ti", 0.5257, 0.7672, 0.1359], ["Ti", 0.5333, 0.6011, 0.7567], ["Sr", 0.462, 0.9149, 0.7192], ["O", 0.5255, 0.542, 0.914], ["O", 0.5639, 0.8939, 0.4925], ["O", 0.297, 0.9949, 0.1148], ["O", 0.9764, 0.2822, 0.9011], ["Ti", 0.7368, 0.7354, 0.6987]]}, "structure_after_r2scan": {"lattice_angstrom": [[11.134, 0.003, 0.05], [0.003, 10.939, -0.194], [0.05, -0.194, 11.285]], "sites_fractional": [["O", 0.6026, 0.1656, 0.1138], ["Ti", 0.1132, 0.4312, 0.6012], ["Ti", 0.9644, 0.1357, 0.9586], ["Ti", 0.8751, 0.2684, 0.242], ["O", 0.533, 0.4691, 0.1484], ["O", 0.9206, 0.6978, 0.0863], ["O", 0.228, 0.5509, 0.6019], ["Ti", 0.9861, 0.0541, 0.6542], ["Sr", 0.1347, 0.7478, 0.5185], ["Ti", 0.0083, 0.8316, 0.8046], ["O", 0.786, 0.8797, 0.3636], ["O", 0.4516, 0.4857, 0.6685], ["Ti", 0.7258, 0.9237, 0.5144], ["Ti", 0.4265, 0.5115, 0.4981], ["O", 0.3282, 0.8629, 0.5577], ["O", 0.1175, 0.847, 0.9448], ["O", 0.58, 0.0265, 0.8883], ["O", 0.3713, 0.9347, 0.9224], ["Ti", 0.2408, 0.2757, 0.3503], ["O", 0.9349, 0.9461, 0.1823], ["Ti", 0.7193, 0.2269, 0.0319], ["Sr", 0.3223, 0.5551, 0.2157], ["O", 0.7746, 0.3753, 0.1375], ["O", 0.6986, 0.5654, 0.737], ["O", 0.5205, 0.737, 0.2785], ["Ti", 0.0025, 0.8431, 0.0777], ["O", 0.329, 0.1762, 0.4436], ["O", 0.9961, 0.3731, 0.2256], ["O", 0.3676, 0.7349, 0.0755], ["Ti", 0.0217, 0.4954, 0.3629], ["O", 0.7891, 0.1189, 0.9099], ["O", 0.0448, 0.4408, 0.7498], ["Ti", 0.8013, 0.7079, 0.9627], ["O", 0.78, 0.7547, 0.5533], ["O", 0.9196, 0.1369, 0.3408], ["O", 0.3365, 0.9085, 0.3293], ["Ti", 0.907, 0.5078, 0.1185], ["O", 0.3822, 0.7003, 0.7887], ["O", 0.8684, 0.1679, 0.1065], ["O", 0.3604, 0.4041, 0.3896], ["O", 0.7406, 0.9357, 0.7049], ["Ti", 0.27, 0.8601, 0.023], ["O", 0.0505, 0.4975, 0.0388], ["O", 0.2443, 0.5035, 0.8727], ["O", 0.776, 0.303, 0.3771], ["Sr", 0.7064, 0.6558, 0.3649], ["O", 0.8818, 0.8812, 0.9527], ["O", 0.549, 0.9253, 0.1137], ["Sr", 0.3986, 0.3219, 0.8414], ["O", 0.1329, 0.0814, 0.6066], ["O", 0.2048, 0.2918, 0.9599], ["Ti", 0.6261, 0.4932, 0.0252], ["O", 0.3755, 0.6558, 0.4388], ["O", 0.179, 0.1344, 0.2626], ["O", 0.5746, 0.7376, 0.6787], ["O", 0.1519, 0.8375, 0.159], ["O", 0.3914, 0.1817, 0.0124], ["O", 0.5732, 0.4978, 0.4443], ["Ti", 0.2788, 0.1653, 0.6004], ["O", 0.0978, 0.1009, 0.0383], ["O", 0.3897, 0.1348, 0.7031], ["O", 0.8905, 0.0112, 0.5153], ["O", 0.6544, 0.3405, 0.933], ["O", 0.1294, 0.7233, 0.7534], ["Ti", 0.8212, 0.1779, 0.485], ["Ti", 0.2506, 0.6151, 0.7591], ["Ti", 0.476, 0.0377, 0.0184], ["Ti", 0.9292, 0.9656, 0.3431], ["O", 0.9935, 0.527, 0.5219], ["Sr", 0.826, 0.3889, 0.7768], ["Ti", 0.2405, 0.1852, 0.089], ["O", 0.6839, 0.0992, 0.5035], ["Ti", 0.7301, 0.9621, 0.8624], ["O", 0.0811, 0.914, 0.3738], ["Ti", 0.1065, 0.4082, 0.9105], ["O", 0.6824, 0.794, 0.881], ["Sr", 0.5597, 0.3142, 0.3012], ["O", 0.8862, 0.7075, 0.8058], ["O", 0.1144, 0.3513, 0.4329], ["Ti", 0.2062, 0.9655, 0.2663], ["O", 0.9994, 0.8779, 0.6541], ["O", 0.8895, 0.5668, 0.2737], ["O", 0.2776, 0.3196, 0.1929], ["O", 0.231, 0.3154, 0.6502], ["O", 0.9935, 0.0324, 0.8176], ["O", 0.1363, 0.5933, 0.3312], ["Ti", 0.4219, 0.8211, 0.4377], ["O", 0.6632, 0.6724, 0.0752], ["O", 0.8958, 0.214, 0.6278], ["O", 0.8085, 0.5329, 0.9743], ["Ti", 0.5265, 0.7657, 0.1281], ["Ti", 0.5267, 0.5994, 0.7603], ["Sr", 0.4538, 0.9201, 0.7231], ["O", 0.5199, 0.5353, 0.9114], ["O", 0.57, 0.8796, 0.4918], ["O", 0.3033, 0.0052, 0.1185], ["O", 0.9701, 0.2898, 0.913], ["Ti", 0.7371, 0.7261, 0.703]]}, "run_times": ["r²SCAN and HSE06 on the channel's crystal in our DFT code (8 atoms): 8 s on 16 vCPUs (Intel Xeon).", "melt and quench of the insulator on the channel with PET-MAD, 10 runs (278 atoms): 1,322 to 4,256 s each on 16 vCPUs (AMD EPYC).", "r²SCAN relaxation of the stack in our DFT code, 10 runs (374 atoms): 235 to 494 s each on 16 vCPUs (Intel Xeon).", "melt, quench and vibrations of the glass with PET-MAD, on its energy's gradient, 6 runs (98 atoms): 3,254 to 5,744 s each on 4 vCPUs (AMD EPYC).", "r²SCAN relaxation of the glass in our DFT code, 6 runs (98 atoms): 133 to 632 s each on 16 vCPUs (AMD EPYC, Intel Xeon).", "levels of the glass in our DFT code, once with HSE06 and twice with dielectric-dependent PBE0, 6 runs (98 atoms): 265 to 808 s each on 16 vCPUs (AMD EPYC, Intel Xeon)."]}